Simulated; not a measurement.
{"material": "amorphous Hf₅₅Sr₂₉Al₁₆ oxide", "family": "amorphous high-κ oxides", "design": {"base": "Hf", "second": "Sr", "second_percent": 29, "third": "Al", "third_percent": 16, "fourth": null, "fourth_percent": 0, "nitrogen": 0}, "nominal_atomic_percent": {"Al": 6.08, "Hf": 20.91, "O": 61.98, "Sr": 11.03}, "method": "One cell of this glass, which learned potentials quenched from the melt and DFT then relaxed. One cell's values scatter about the glass's. Springs kept the hot anions from pairing. So fast a quench leaves more disorder than a real glass has, and the composition may really crystallise or unmix. VASP then calculated the cells in r²SCAN+rVV10 at one k-point, without spin. A cell counts as relaxed if no force is over 0.15 eV/Å. A learned potential proposes how the ions follow a strain or a field, and directions in which it slides are pinned. That can leave one cell's modulus a fifth too high. The moduli are Voigt's averages, an upper bound. Neighbours are counted within 1.32 times the cation's usual distance to its three nearest anions, and their means are over the cations. The mean bond length averages each kind of bond's median. The formation energy is from the elements' crystals and molecules, whose runs had their own cutoff and k-meshes, with no correction. The electrons' responses are plain r²SCAN's. The spectrum is of independent electrons on a finer mesh, with the empty bands raised by HSE06's shift. Tauc's line is fitted where α is 30,000 to 200,000 per cm, and no gap is given where it ends well below the cells' lowest transitions. The index is at 633 nm, from ε∞ in a finite field, with that spectrum's dispersion.", "check_against_measurements": {"summary": "Against measurements on dense films and bulk glasses of oxides and oxynitrides, this method's mean error, and its root-mean-square error in a change, were: density 1% low and 5% (45 cases); Young's modulus 18% low and 21% (29 cases); index 1% high and 3% (34 cases); dielectric constant κ 3% low and 37% (76 cases); Tauc gap 13% low and 23% (31 cases, and 1 with no value). Over amorphous materials of all sorts, they were 1% high and 2% for 50 bond lengths, and 1% high and 13% for 53 coordination numbers. No formation energy or thermal conductivity was compared.", "properties": {"density": {"bar": "met", "least_change_taken_as_resolved": "12%"}, "Young's modulus": {"bar": "missed, with an error in a change of 21% (23% among films), against a bar of 11% and 64% for predicting no change", "least_change_taken_as_resolved": "26%"}, "refractive index": {"bar": "missed, with an error in a change of 4.1% among films, against a bar of 3.5% and 19% for predicting no change", "least_change_taken_as_resolved": "7%"}, "dielectric constant κ": {"bar": "missed, with an error in a change of 37% (45% among films), against a bar of 15% and 90% for predicting no change", "least_change_taken_as_resolved": "57%"}, "Tauc gap": {"bar": "missed, with an error in a change of 23%, against a bar of 9% and 39% for predicting no change", "least_change_taken_as_resolved": "26%"}, "mean bond length": {"bar": "missed, with an error in a change of 2.7% among films, against a bar of 2% and 22% for predicting no change", "least_change_taken_as_resolved": "4%"}, "mean coordination number": {"bar": "missed, with an error in a change of 13% (15% among films), against a bar of 10% and 69% for predicting no change", "least_change_taken_as_resolved": "17%"}}}, "atoms_in_the_cell": {"Al": 6, "Hf": 21, "O": 62, "Sr": 11}, "density_g_per_cm3": 6.871, "youngs_modulus_gpa": 95.49, "mean_coordination": 5.974, "mean_bond_length_angstrom": 2.224, "formation_energy_ev_per_atom": -3.533, "bulk_modulus_gpa": 86.036, "shear_modulus_gpa": 36.308, "failures": [], "structure_from_the_learned_potential": {"cubic_cell_side_angstrom": 11.264, "positions_angstrom": {"Al": [[3.434, 10.875, 7.104], [1.298, 2.099, 7.2], [5.901, 6.703, 6.465], [1.018, 4.943, 6.749], [10.26, 8.776, 3.808], [1.199, 7.914, 10.331]], "Hf": [[2.711, 7.488, 7.521], [3.85, 10.287, 10.625], [5.93, 1.322, 5.64], [0.711, 1.318, 10.299], [9.427, 7.999, 9.113], [5.717, 1.482, 8.992], [9.441, 6.136, 6.002], [4.087, 6.706, 4.277], [3.274, 2.154, 0.604], [10.597, 6.472, 0.894], [7.185, 7.792, 0.36], [5.519, 7.16, 9.274], [6.951, 3.972, 7.222], [10.49, 3.304, 0.818], [6.904, 10.766, 0.763], [4.416, 3.803, 2.917], [9.937, 2.541, 5.832], [10.142, 4.221, 8.864], [4.066, 4.084, 6.013], [8.079, 3.482, 3.409], [8.84, 0.053, 3.949]], "O": [[8.552, 6.751, 1.267], [7.667, 6.999, 6.141], [4.828, 11.13, 0.928], [5.491, 8.129, 7.556], [10.487, 7.616, 5.124], [4.623, 2.67, 4.739], [2.265, 3.683, 6.821], [11.138, 4.863, 1.981], [9.786, 6.393, 8.024], [8.227, 9.519, 11.147], [4.209, 11.146, 8.764], [5.167, 2.801, 7.267], [1.51, 3.022, 0.246], [9.577, 2.13, 3.756], [9.21, 9.462, 7.9], [4.504, 11.172, 5.754], [8.675, 5.163, 4.242], [10.958, 4.676, 5.645], [4.624, 2.473, 10.36], [5.923, 4.991, 5.618], [8.652, 3.48, 1.477], [6.705, 0.603, 7.38], [3.131, 4.809, 4.267], [8.262, 0.206, 1.974], [1.95, 0.489, 6.985], [10.024, 5.049, 10.729], [11.04, 1.36, 1.098], [6.28, 3.251, 2.585], [3.54, 6.701, 9.248], [10.721, 2.423, 7.711], [2.96, 7.808, 3.208], [6.896, 0.601, 10.328], [8.582, 9.272, 4.108], [9.369, 0.574, 5.919], [10.23, 2.597, 10.161], [6.41, 8.95, 1.833], [0.568, 2.117, 5.475], [5.859, 6.287, 11.169], [2.462, 8.937, 10.993], [1.052, 8.05, 8.6], [6.155, 5.594, 8.086], [11.028, 11.007, 9.636], [4.038, 6.242, 6.403], [5.526, 7.925, 4.881], [10.78, 10.473, 3.555], [7.614, 7.465, 9.605], [6.819, 0.081, 4.378], [2.385, 0.445, 11.152], [0.632, 4.898, 8.456], [3.918, 4.157, 1.004], [5.318, 8.853, 10.53], [1.758, 2.246, 8.941], [10.83, 7.865, 2.406], [3.266, 2.065, 2.556], [1.555, 6.504, 6.247], [7.537, 2.748, 5.442], [5.128, 5.863, 2.848], [7.214, 2.987, 8.974], [2.793, 9.268, 6.817], [8.94, 4.194, 7.119], [1.309, 6.456, 0.063], [10.691, 8.123, 10.737]], "Sr": [[0.28, 10.019, 7.178], [0.946, 1.3, 3.334], [2.507, 4.473, 9.848], [0.853, 6.132, 3.833], [6.57, 3.941, 0.104], [4.774, 9.978, 3.524], [7.212, 9.515, 6.405], [7.38, 7.132, 3.522], [8.931, 0.641, 8.719], [3.645, 6.869, 0.926], [10.369, 10.234, 0.862]]}}, "structure_relaxed_by_dft": {"cubic_cell_side_angstrom": 11.234, "positions_angstrom": {"Al": [[3.377, 10.85, 7.025], [1.269, 2.09, 7.166], [5.855, 6.675, 6.448], [1.031, 4.979, 6.801], [10.221, 8.756, 3.833], [1.236, 7.871, 10.287]], "Hf": [[2.786, 7.527, 7.493], [3.846, 10.258, 10.587], [5.91, 1.345, 5.594], [0.699, 1.283, 10.271], [9.331, 8.116, 9.196], [5.678, 1.452, 8.922], [9.426, 6.198, 6.104], [4.042, 6.719, 4.26], [3.26, 2.142, 0.601], [10.603, 6.434, 0.899], [7.163, 7.677, 0.369], [5.489, 7.133, 9.265], [6.929, 3.974, 7.195], [10.5, 3.272, 0.84], [6.906, 10.648, 0.683], [4.401, 3.81, 2.905], [9.909, 2.603, 5.809], [10.119, 4.236, 8.883], [4.033, 4.085, 5.994], [8.071, 3.524, 3.404], [8.828, 0.073, 3.927]], "O": [[8.536, 6.664, 1.281], [7.62, 7.0, 6.174], [4.849, 11.069, 0.932], [5.328, 8.093, 7.533], [10.48, 7.675, 5.203], [4.616, 2.691, 4.705], [2.252, 3.691, 6.845], [11.144, 4.832, 2.0], [9.783, 6.493, 8.101], [8.261, 9.379, 11.025], [4.157, 11.092, 8.692], [5.137, 2.79, 7.236], [1.503, 3.008, 0.213], [9.537, 2.14, 3.738], [9.124, 9.478, 7.864], [4.47, 11.189, 5.697], [8.708, 5.172, 4.287], [10.922, 4.723, 5.718], [4.601, 2.43, 10.314], [5.914, 4.975, 5.587], [8.645, 3.469, 1.486], [6.67, 0.589, 7.322], [3.102, 4.811, 4.24], [8.263, 0.114, 1.911], [1.868, 0.461, 6.904], [9.983, 5.016, 10.749], [11.053, 1.329, 1.124], [6.276, 3.281, 2.582], [3.515, 6.678, 9.256], [10.687, 2.458, 7.684], [2.938, 7.837, 3.177], [6.858, 0.533, 10.24], [8.544, 9.256, 4.125], [9.356, 0.608, 5.89], [10.222, 2.579, 10.146], [6.431, 8.881, 1.816], [0.565, 2.19, 5.434], [5.813, 6.222, 11.143], [2.496, 8.892, 10.985], [1.157, 8.123, 8.57], [6.093, 5.576, 8.058], [10.938, 10.943, 9.667], [4.021, 6.197, 6.369], [5.503, 7.911, 4.876], [10.758, 10.443, 3.572], [7.56, 7.37, 9.572], [6.81, 0.121, 4.324], [2.387, 0.422, 11.122], [0.643, 4.912, 8.504], [3.917, 4.126, 0.982], [5.361, 8.855, 10.494], [1.762, 2.181, 8.898], [10.763, 7.816, 2.442], [3.272, 2.041, 2.553], [1.579, 6.523, 6.269], [7.537, 2.772, 5.45], [5.093, 5.869, 2.838], [7.188, 2.943, 8.93], [2.78, 9.25, 6.637], [8.906, 4.269, 7.158], [1.321, 6.412, 0.061], [10.711, 8.084, 10.728]], "Sr": [[0.23, 9.883, 6.99], [1.0, 1.248, 3.364], [2.598, 4.394, 9.755], [0.804, 6.095, 3.877], [6.592, 3.888, 0.099], [4.764, 9.985, 3.455], [7.129, 9.502, 6.388], [7.371, 7.106, 3.546], [8.909, 0.667, 8.647], [3.609, 6.825, 0.923], [10.379, 10.174, 0.887]]}}, "run_times": ["melt and quench on the learned potential PET-MAD-S 1.6 (with VASP's single points, to correct its pressure), 6 runs (100 atoms): 5,682 to 8,890 s each on 4 vCPUs (AMD EPYC).", "r²SCAN+rVV10 relaxation in VASP, 6 runs (100 atoms): 364 to 1,591 s each on 16 vCPUs (AMD EPYC, Intel Xeon).", "r²SCAN response to a field in VASP, 4 runs (100 atoms): 1,403 to 2,092 s each on 16 vCPUs (AMD EPYC, Intel Xeon).", "r²SCAN+rVV10 force constants in VASP, 4 runs (100 atoms): 575 to 1,259 s each on 16 vCPUs (AMD EPYC, Intel Xeon).", "r²SCAN+rVV10 elastic constants in VASP, 6 runs (100 atoms): 722 to 2,232 s each on 16 vCPUs (AMD EPYC, Intel Xeon).", "HSE06 levels in VASP, 4 runs (100 atoms): 196 to 372 s each on 16 vCPUs (AMD EPYC, Intel Xeon).", "r²SCAN optical spectrum in VASP, 4 runs (100 atoms): 417 to 722 s each on 16 vCPUs (AMD EPYC, Intel Xeon)."]}